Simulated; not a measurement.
{"formula": "ZrTi2AgN", "space_group": "P4/mmm", "property": "altermagnetism and spin splitting", "method": {"name": "r²SCAN", "program": "dft", "known_error": "Its classing of a given order agreed with a second analysis for all 137 antiferromagnets in our tests, so it is as sure as the calculated order and structure."}, "notes": ["The remaining notes are on the crystal's structure and ground state.", "r²SCAN can give a metal moments that are too large, or that the real one lacks, and can choose the wrong order."], "values": {"is_altermagnet": false, "largest_spin_moment_within_a_sphere_μB": 0.35}, "structure": {"cell": {"a": 4.144, "c": 4.483}, "sites": [["Zr", "1a", 0, 0, 0], ["Ti", "2e", 0, 0.5, 0.5], ["Ag", "1c", 0.5, 0.5, 0], ["N", "1b", 0, 0, 0.5]], "relaxed_in": "r²SCAN", "starting_structure": "a calculated one from the Alexandria database"}, "ground_state": {"method": "r²SCAN", "program": "dft", "energy_above_hull_meV_per_atom": 75, "magnetic_order": "antiferromagnetic"}, "notes_on_the_results": {"notes": ["In the calculated order, spins are parallel out to 4.14 Å, and opposed in all of the Ti–Ti pairs at 4.48 Å and in all at 5.36 Å. The real crystal's pattern can be another.", "It isn't an altermagnet, since a translation takes one spin's atoms to the other's, which makes the two spins' bands the same at every k-point. None of the orders that were searched is one."]}}